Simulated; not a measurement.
{"formula": "C8H10BaN2O7", "space_group": "C2/c", "property": "surface energy and band edges", "of": {"face": "(1 1 1)", "termination": "2 H (out of CH4O2), with O at 0.32 Å, half a plane of H at 0.41 Å, CH2O2 (out of CH4O2) at 0.87 Å and H at 1.05 Å beneath it as cut"}, "method": {"name": "r²SCAN+rVV10 on a slab, with HSE06 for the band edges that are marked so", "program": "dft", "known_error": "In our tests on ten faces, ionisation energies were on average 0.4 eV off in HSE06 and 0.8 in r²SCAN, and up to 1.1 and 1.7 too low (MgO), and seven faces' affinities 0.3 and 0.4 eV off on average, and up to 0.9 and 1.2; the surface energy is untested."}, "notes": ["The band edges are the crystal's own, and leave out the face's states in the gap.", "The cut isn't flat, but goes round some atoms.", "The cut breaks 6.2 Ba–O (2.77 to 3.02 Å) bonds per nm², besides 1.5 H···O (1.84 Å) hydrogen bonds, for the two new faces together.", "The slab is bare and stoichiometric. A learned potential (PET-OMat) chose its cut and starting positions, from which r²SCAN+rVV10 relaxed it, with its middle held. A reconstruction may have been missed.", "The remaining notes are on the crystal's structure and ground state.", "The gap in r²SCAN+rVV10 is typically 20 to 30% too narrow, by our tests."], "caution": "Some of these results are doubtful; see the notes after them.", "values": {"surface_energy_J_per_m2": 0.35, "ionisation_energy_eV": 6.45, "electron_affinity_eV": 2.21, "ionisation_energy_hse06_eV": 7.18, "electron_affinity_hse06_eV": 1.78, "gap_at_face_eV": 3.22, "filled_surface_states_above_valence_top_eV": 1.02, "tensile_surface_stress_averaged_over_directions_N_per_m": -0.2, "outer_atoms_move_out_from_slab_middle_A": {"H": {"least": -0.9, "greatest": 0.19}}}, "structure": {"cell": {"a": 4.565, "b": 13.162, "c": 17.715, "beta": 94.51}, "sites": [["Ba", "4e", 0, 0.075, 0.25], ["C", "8f", 0.0655, 0.4313, 0.1448], ["C", "8f", 0.0865, 0.2077, 0.0594], ["C", "8f", 0.1207, 0.3718, 0.4161], ["C", "8f", 0.2033, 0.3555, 0.9816], ["O", "4e", 0, 0.7257, 0.25], ["O", "8f", 0.0484, 0.1673, 0.3906], ["O", "8f", 0.0433, 0.4873, 0.8334], ["O", "8f", 0.1877, 0.1036, 0.8319], ["N", "8f", 0.0529, 0.3054, 0.0402], ["H", "8f", 0.0429, 0.3856, 0.938], ["H", "8f", 0.07, 0.2265, 0.7897], ["H", "8f", 0.1737, 0.0797, 0.9934], ["H", "8f", 0.2355, 0.4261, 0.4542], ["H", "8f", 0.2158, 0.1721, 0.6115]], "relaxed_in": "r²SCAN+rVV10", "starting_structure": "a measured one from the Crystallography Open Database", "slab": {"atoms": 280, "thickness_A": 20.5, "surface_cell": {"a": 6.97, "b": 18.64, "gamma": 84.0}}}, "ground_state": {"method": "r²SCAN+rVV10", "program": "dft", "energy_above_hull_meV_per_atom": 149, "magnetic_order": "none"}, "notes_on_the_results": {"notes": ["Relaxing moves O atoms by up to 1.8 Å, so the values are of a face that has rearranged, and may no longer end as it was cut."]}, "run_times": {"this_property": ["The learned potential PET-OMat, first guess at the structure, which DFT may not use (56 atoms): 13 s on 4 vCPUs (Intel Xeon).", "The learned potential PET-OMat, screening and relaxations of candidate slabs, 6 runs: from 8 s (at most 128 atoms) to 19 min (at most 128 atoms, 4 faces) on 16 vCPUs, summing to 50 min.", "r²SCAN+rVV10 relaxation in a fixed cell, 6 runs (3 k-points, cell with vacuum): from 60 s (168 atoms, 11 steps) to 5.1 min (280 atoms, 10 steps) on 16 vCPUs, summing to 18 min.", "r²SCAN+rVV10 single point, 17 runs: from 11 s (56 atoms, 36 k-points) to 30 min (280 atoms, 32 k-points, cell with vacuum) on 16 vCPUs, summing to 64 min.", "r²SCAN+rVV10 single point with band energies, 5 runs: from 5 s (56 atoms, 12 k-points, bands at 1 k-point) to 4.0 min (280 atoms, 6 k-points, bands at 11 k-points, cell with vacuum) on 16 vCPUs, summing to 11 min.", "HSE06 single point with band energies (56 atoms, 12 k-points, bands at 3 k-points): 21 s on 16 vCPUs (AMD EPYC).", "HSE06 single point, 3 runs (168 atoms, 2 k-points, cell with vacuum): 1.9 to 2.2 min each on 16 vCPUs, summing to 6.1 min.", "Together these used 40 vCPU-hours.", "These runs were for 5 cuts of its faces together."]}}